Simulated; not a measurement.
{"formula": "MgNiIr", "space_group": "Imma", "property": "optical response and colour of a metal", "method": {"name": "r²SCAN", "program": "dft", "known_error": "In our tests on 21 metals, its reflectance near 633 nm missed the measured one by 4 percentage points in the median, but by 19 to 28 in copper, TiN and AuAl₂, and in an earlier test by 38 in VN."}, "notes": ["The spectrum is that of independent particles, without local fields or spin–orbit coupling. The free electrons' damping isn't calculated, but taken as 0.1 eV. The transitions between bands are smeared by 0.1 eV, and their lifetimes, which would smooth peaks and dips, are left out.", "A reflectance is a flat surface's at normal incidence, and the colour is that of its mirror reflection in daylight. They and ε are means over polarisations. The film is free-standing and has that mean ε, and the sunlight is AM1.5G. The sphere is far smaller than the wavelength, and a value for a range is a mean over photon energy.", "These are the figures of the magnetic order that is given, and can change much with that order. The plasma energy and colour can be far off if the moments are false.", "The lowest plasmon is taken as the first energy at which ε₁ rises through zero with an ε₂ under 2, or under 5 if that zero is sharp. The strongest peak of energy loss can lie far higher. Over 8 eV ε₁ often grazes zero, so the plasmon can be many eV wide, and another zero could have counted. Its energy hasn't been tested against measurement."], "caution": "The crystal's structure or ground state is in some doubt; see the notes after the results.", "values": {"unscreened_plasma_energy_of_free_electrons_eV": 4.26, "least_unscreened_plasma_energy_over_polarisations_eV": 3.63, "polarisation_of_plasmon_and_onset": "along b", "lowest_plasmon_eV": 17.02, "interband_onset_eV": null, "reflectance_percent": {"450 nm": 63, "550 nm": 68, "633 nm": 68, "650 nm": 68}, "permittivity_at_633_nm": {"ε1": -13, "ε2": 26}, "interband_ε2": {"0.5 eV": 98, "0.75 eV": 73, "1 eV": 49, "1.25 eV": 44, "1.5 eV": 39, "2 eV": 25, "3 eV": 9.8, "5 eV": 6.2}, "plasmonic_quality_−ε1/ε2_at_633_nm": 0.5, "colour_CIELAB": {"L*": 86, "a*": 0, "b*": 4, "C*": 4}, "sunlight_absorbed_by_an_opaque_piece_percent": 32, "daylight_through_a_10_nm_film_percent": 20, "width_of_hyperbolic_range_eV": 0.0, "absorption_of_a_small_sphere_in_water_um2_per_um3": {"400 to 700 nm": 16, "700 to 1350 nm": 3.4}, "mean_interband_ε2_from_800_to_2500_nm": 57}, "structure": {"cell": {"a": 4.794, "b": 5.112, "c": 7.076}, "sites": [["Mg", "4e", 0, 0.25, 0.6261], ["Ni", "4c", 0.25, 0.25, 0.25], ["Ir", "4a", 0, 0, 0]], "relaxed_in": "r²SCAN", "starting_structure": "a calculated one from the Alexandria database"}, "ground_state": {"method": "r²SCAN", "program": "dft", "energy_above_hull_meV_per_atom": 15, "magnetic_order": "ferromagnetic", "kind_of_order_is_decided_in_this_method": false}, "notes_on_the_results": {"notes": ["The free electrons' plasma energy is 4.26 eV (3.6 along a, 5.1 along b and 3.9 along c). The plasmon is given for light polarised along b, where the crystal conducts best. With the transitions between bands, the lowest plasmon lies at 17.02 eV, where that polarisation's ε₁ rises through zero and ε₂, with the free electrons' part, is 1.2.", "For light polarised along b, the ε₂ of the transitions between bands is already over 1 at 0.3 eV, the lowest energy that is looked at, so no onset is given. A clear window, in which it stays under 1 just above the plasmon, is looked for only where the plasmon lies under 5 eV.", "At 633 nm, depending on the polarisation, it reflects 66% along a, 71% along b and 68% along c, a contrast of 5 points.", "The absorption of a small sphere of it in water has no strong, clear peak between 0.5 and 5 eV, but rises to 79 μm² per μm³ by 5 eV. The sphere's plasmon needs ε₁ near −3.5 and a small ε₂.", "From 1.12 eV to 1.24 eV, ε₁ is negative for one polarisation and positive for another. But to count as hyperbolic it has to be larger in size than ε₂ in both, and no such range is 0.05 eV wide. Within that stretch it comes nearest at 1.16 eV, where ε is 1.1 + 42i along a, −17 + 47i along b and −9.4 + 45i along c.", "The remaining notes are on the crystal's structure and ground state.", "The magnetic order is undecided, since the lowest states are too close to rank with confidence. DFT often gives a metal weak moments that the real one lacks, so this one's may not be real."]}, "run_times": {"this_property": ["r²SCAN single point with independent-particle optics (6 atoms, 1,152 k-points, 576-point k-mesh for the optics, 94 bands, k·p interpolation between the k-points, spin-polarised): 50 s on 16 vCPUs (AMD EPYC)."]}}